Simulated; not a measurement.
{"formula": "NbBr2F2", "space_group": "Immm", "property": "electric field gradients and quadrupole couplings", "method": {"name": "r²SCAN+rVV10", "program": "dft", "known_error": "In our tests on 74 crystals, 83 quadrupole couplings of various elements lay typically 10% from the measured ones, and within 25% four times in five, though small ones can be far off."}, "notes": ["The gradients are for atoms at rest. Vzz is the tensor's principal value of largest size. A coupling is the size of eQVzz/h, for the isotope's tabulated quadrupole moment Q (Stone, IAEA, INDC(NDS)-0833, 2021). A site's number counts its element's sites in the structure's order.", "The remaining notes are on the crystal's structure and ground state.", "The gap of a halide in r²SCAN+rVV10 is typically 25 to 35% too narrow, by our tests."], "caution": "The crystal's structure or ground state is in some doubt; see the notes after the results.", "values": {"sites": {"Nb": {"Vzz_1e21_V_per_m2": -14.2, "asymmetry": 0.13, "isotope": "93Nb", "quadrupole_coupling_size_MHz": 110, "highest_NQR_line_MHz": 18.3}, "Br1": {"Vzz_1e21_V_per_m2": -21.5, "asymmetry": 0.07, "Vzz_axis": "along b", "isotope": "79Br", "quadrupole_coupling_size_MHz": 160, "highest_NQR_line_MHz": 80.2}, "Br2": {"Vzz_1e21_V_per_m2": -21.6, "asymmetry": 0.55, "Vzz_axis": "along b", "isotope": "79Br", "quadrupole_coupling_size_MHz": 162, "highest_NQR_line_MHz": 84.7}, "F": {"Vzz_1e21_V_per_m2": 0.77, "asymmetry": 0.05}}}, "structure": {"cell": {"a": 6.989, "b": 7.748, "c": 7.855}, "sites": [["Nb", "4e", 0.2148, 0, 0], ["Br", "4i", 0, 0, 0.2644], ["Br", "4j", 0.5, 0, 0.2254], ["F", "8n", 0.2254, 0.2418, 0]], "relaxed_in": "r²SCAN+rVV10", "starting_structure": "a guess, made by putting other elements into another crystal's structure, and relaxing or resizing it with learned potentials"}, "ground_state": {"method": "r²SCAN+rVV10", "program": "dft", "energy_above_hull_meV_per_atom": 0, "magnetic_order": "none"}, "notes_on_the_results": {"notes": ["By Löwdin's projections, Br1's p orbital along the axis of Vzz holds 1.83 electrons, and the two across it 1.65 each on average; Br2's p orbital along the axis of Vzz holds 1.88 electrons, and the two across it 1.70 each on average. These counts move charge from anions to cations, so they compare only between sites with like neighbours, and to about 0.03 electron. In our tests an imbalance of under 0.2 electron followed the gradient poorly.", "The remaining notes are on the crystal's structure and ground state.", "Learned potentials relaxed some other structures of this formula and put them higher, and DFT didn't calculate them, so one may still be lower."]}, "run_times": {"this_property": ["r²SCAN+rVV10 single point with electric field gradients (10 atoms, 192 k-points): 14 s on 4 vCPUs (Intel Xeon).", "r²SCAN+rVV10 single point (10 atoms, 192 k-points): 17 s on 4 vCPUs (Intel Xeon).", "Together these used 2.1 vCPU-minutes."]}}